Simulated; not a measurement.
{"series": "H replaced by X (0.8 per nm², or 1/8 for each (1×1) cell of the unreconstructed face), on Ge(100)-(2×1), with one H on each dimer atom", "what_changes": "the halogen X", "about": "These values are gathered from the members' own records, and the series may have further members that aren't given here. A pair of members is compared in the methods that have both. The methods disagree on it if two put it in opposite orders, each by more than any stated margin, and it's otherwise too close to tell if one is within that margin. Signs are counted likewise. A percentage is null where the mean size is within the margin. Agreement between methods doesn't show that they're right.", "quantities": [{"quantity": "the mean energy of H(surface) + HX(g) → X(surface) + H₂(g), in eV"}, {"quantity": "the rise of the vacuum level over the slab's inside, in eV", "methods_and_checks": ["r²SCAN+rVV10, on the lowest structures that a search on learned potentials and DFT's relaxations found. A mean or a change counts from the starting surface. RPBE, rev-vdW-DF2 and HSE06 are single points on the r²SCAN+rVV10 structures and lattice, and of those only rev-vdW-DF2 has dispersion. The cell keeps the untreated lattice, so a modified layer can be strained. Energies have no zero-point, thermal or spin–orbit terms, and none is a barrier. Against measurements, r²SCAN+rVV10 overbound atoms on metals by a mean 12% of their bonds (28% for halogens), where RPBE erred by 5%, and its shifts of levels were off by 38%. Both missed our marks. No binding energy was checked on a semiconductor."], "agreement": {"margin": 0.03, "all methods": {"on_each_pair's_order": {"agree": 0, "disagree": 0, "too_close_to_tell": 6}}, "RPBE against r²SCAN+rVV10": {"on_each_pair's_order": {"agree": 0, "disagree": 0, "too_close_to_tell": 6}, "mean_difference": -0.0175, "mean_absolute_difference_as_percent_of_the_mean_size": 5.9}, "rev-vdW-DF2 against r²SCAN+rVV10": {"on_each_pair's_order": {"agree": 1, "disagree": 0, "too_close_to_tell": 5}, "mean_difference": -0.02, "mean_absolute_difference_as_percent_of_the_mean_size": 6.8}, "HSE06 against r²SCAN+rVV10": {"on_each_pair's_order": {"agree": 0, "disagree": 0, "too_close_to_tell": 6}, "mean_difference": 0.0125, "mean_absolute_difference_as_percent_of_the_mean_size": 4.2}}}, {"quantity": "the energy to take off GeX(g), in eV", "methods_and_checks": ["r²SCAN+rVV10. Each value is one local removal from the lowest structure that a search found, with ligands from within 5 Å. What stays behind was only relaxed, so a value is an upper bound, and can jump by several eV between members with the atom that was within reach and how well its hole heals. All the methods share those structures, so their agreement doesn't make such a jump a trend in etching. None has been checked against a measurement. RPBE, rev-vdW-DF2 and HSE06 are single points on the r²SCAN+rVV10 structures and lattice, and of those only rev-vdW-DF2 has dispersion. The cell keeps the untreated lattice, so a modified layer can be strained. Energies have no zero-point, thermal or spin–orbit terms, and none is a barrier."], "agreement": {"margin": 0.03, "all methods": {"on_each_pair's_order": {"agree": 3, "disagree": 0, "too_close_to_tell": 3}}, "RPBE against r²SCAN+rVV10": {"on_each_pair's_order": {"agree": 4, "disagree": 0, "too_close_to_tell": 2}, "mean_difference": -1.39, "mean_absolute_difference_as_percent_of_the_mean_size": 27.8}, "rev-vdW-DF2 against r²SCAN+rVV10": {"on_each_pair's_order": {"agree": 5, "disagree": 0, "too_close_to_tell": 1}, "mean_difference": -0.745, "mean_absolute_difference_as_percent_of_the_mean_size": 14.9}, "HSE06 against r²SCAN+rVV10": {"on_each_pair's_order": {"agree": 3, "disagree": 0, "too_close_to_tell": 3}, "mean_difference": -0.237, "mean_absolute_difference_as_percent_of_the_mean_size": 4.8}}}]}